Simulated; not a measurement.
{"formula": "C16H16N2O3S", "space_group": "P-1", "property": "band gap", "method": {"name": "HSE06, without phonons or spin–orbit coupling, but for the values that name the coupling", "program": "dft", "known_error": ""}, "notes": ["Coordinates of k are in the reciprocal axes of the conventional cell."], "values": {"band_gap_eV": 3.32, "gap_type": "direct", "valence_top_at": "zone-boundary point k = (0.5, −0.5, 0)", "conduction_bottom_at": "zone-boundary point k = (0.5, −0.5, 0)", "least_direct_gap_eV": 3.32, "band_gap_with_spin_orbit_eV": 3.32}, "structure": {"cell": {"a": 7.393, "b": 8.996, "c": 12.022, "alpha": 92.1, "beta": 104.4, "gamma": 111.02}, "sites": [["C", "2i", 0.0187, 0.193, 0.4482], ["C", "2i", 0.0139, 0.7451, 0.3532], ["C", "2i", 0.0646, 0.3018, 0.5471], ["C", "2i", 0.1047, 0.2417, 0.3596], ["C", "2i", 0.1621, 0.6065, 0.9223], ["C", "2i", 0.197, 0.4607, 0.5539], ["C", "2i", 0.2336, 0.4017, 0.3663], ["C", "2i", 0.224, 0.8732, -0.0024], ["C", "2i", 0.2326, 0.9792, 0.0893], ["C", "2i", 0.2747, 0.1403, 0.0785], ["C", "2i", 0.2611, 0.9312, 0.8966], ["C", "2i", 0.2789, 0.5123, 0.4638], ["C", "2i", 0.2889, 0.9577, 0.298], ["C", "2i", 0.3086, 0.1973, 0.9766], ["C", "2i", 0.3022, 0.0926, 0.8865], ["C", "2i", 0.4081, 0.6018, 0.2641], ["H", "2i", 0.0723, 0.1583, 0.2834], ["H", "2i", 0.0556, 0.8084, 0.1722], ["H", "2i", 0.039, 0.5996, 0.8472], ["H", "2i", 0.0825, 0.9311, 0.5594], ["H", "2i", 0.127, 0.4906, 0.9536], ["H", "2i", 0.2339, 0.545, 0.6307], ["H", "2i", 0.2837, 0.9102, 0.461], ["H", "2i", 0.2793, 0.2203, 0.1496], ["H", "2i", 0.2637, 0.8536, 0.8268], ["H", "2i", 0.3027, 0.6397, 0.8978], ["H", "2i", 0.3029, 0.6632, 0.2537], ["H", "2i", 0.3384, 0.3227, 0.9674], ["H", "2i", 0.33, 0.1353, 0.8068], ["H", "2i", 0.3791, 0.6366, 0.4713], ["H", "2i", 0.4564, 0.6002, 0.1859], ["H", "2i", 0.4601, 0.3376, 0.6618], ["O", "2i", 0.0771, 0.3276, 0.7456], ["O", "2i", 0.1808, 0.7183, 0.0161], ["O", "2i", 0.3082, 0.4369, 0.2748], ["N", "2i", 0.1819, 0.9119, 0.1868], ["N", "2i", 0.1955, 0.8764, 0.3769], ["S", "2i", 0.4796, 0.8976, 0.6528]], "relaxed_in": "r²SCAN+rVV10", "starting_structure": "a measured one from the Crystallography Open Database"}, "ground_state": {"method": "r²SCAN+rVV10", "program": "dft", "energy_above_hull_meV_per_atom": 210, "band_gap_eV": 2.6, "magnetic_order": "none"}, "notes_on_the_results": {"notes": ["Spin–orbit coupling doesn't change the gap in r²SCAN on this structure, and so is taken not to change HSE06's.", "The remaining notes are on the crystal's structure and ground state.", "Its volume ends 7% smaller than in the measured structure from which it began. The calculation leaves out thermal and zero-point expansion."]}, "run_times": {"this_property": ["HSE06 single point with band energies (76 atoms, 12 k-points, bands at 6 k-points): 56 s on 32 vCPUs (Intel Xeon).", "r²SCAN single point, 2 runs (76 atoms): 18 s (18 k-points) and 20 s (60 k-points) on 16 vCPUs.", "r²SCAN single point with band energies, 2 runs (76 atoms, 18 k-points): 55 s (bands at 53 k-points) and 56 s (bands at 96 k-points) on 16 vCPUs (Intel Xeon).", "r²SCAN+SOC single point with band energies (76 atoms, 18 k-points, with a search for the band edges over many further k-points): 64 s on 16 vCPUs (Intel Xeon).", "Together these used 87 vCPU-minutes.", "Of these, the runs added for a study of the band edges with spin–orbit coupling (methods run: r²SCAN, r²SCAN+SOC) used 57 vCPU-minutes.", "A calculation may also rest on runs that weren't added for it."]}}